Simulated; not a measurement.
{"formula": "Mg4Ga2Sn3", "space_group": "P-1", "property": "optical response and colour of a metal", "method": {"name": "r²SCAN", "program": "dft", "known_error": "In our tests on 21 metals, its reflectance near 633 nm missed the measured one by 4 percentage points in the median, but by 19 to 28 in copper, TiN and AuAl₂, and in an earlier test by 38 in VN."}, "notes": ["The spectrum is that of independent particles, without local fields or spin–orbit coupling. The free electrons' damping isn't calculated, but taken as 0.1 eV. The transitions between bands are smeared by 0.1 eV, and their lifetimes, which would smooth peaks and dips, are left out.", "A reflectance is a flat surface's at normal incidence, and the colour is that of its mirror reflection in daylight. They and ε are means over polarisations. The film is free-standing and has that mean ε, and the sunlight is AM1.5G. The sphere is far smaller than the wavelength, and a value for a range is a mean over photon energy.", "The lowest plasmon is taken as the first energy at which ε₁ rises through zero with an ε₂ under 2, or under 5 if that zero is sharp. The strongest peak of energy loss can lie far higher. Over 8 eV ε₁ often grazes zero, so the plasmon can be many eV wide, and another zero could have counted. Its energy hasn't been tested against measurement.", "The remaining notes are on the crystal's structure and ground state.", "The crystal's structure is within 0.1 Å of space group C2/m.", "r²SCAN puts grey tin, the reference for Sn, about 0.1 eV per atom too far below white tin, the metal (against the real difference in Mehl et al., arXiv:2010.07168). So a metal's formation energy can be about 0.1 eV too high for each Sn atom, as our fit to measured intermetallics also finds, with a wide scatter. That changes its energy above the hull only where elemental Sn is a competing phase."], "caution": "The crystal's structure or ground state is in some doubt; see the notes after the results.", "structure": {"cell": {"a": 5.274, "b": 5.288, "c": 9.804, "alpha": 89.6, "beta": 89.75, "gamma": 48.25}, "sites": [["Mg", "2i", 0.0806, 0.0827, 0.6834], ["Mg", "2i", 0.3056, 0.3055, 0.1045], ["Ga", "2i", 0.3919, 0.3921, 0.8055], ["Sn", "1a", 0, 0, 0], ["Sn", "2i", 0.2068, 0.2083, 0.3966]], "relaxed_in": "r²SCAN", "starting_structure": "a calculated one from the Alexandria database"}, "values": {"unscreened_plasma_energy_of_free_electrons_eV": 7.19, "least_unscreened_plasma_energy_over_polarisations_eV": 5.95, "polarisation_of_plasmon_and_onset": "in the direction in which the crystal conducts best", "lowest_plasmon_eV": 13.01, "interband_onset_eV": null, "reflectance_percent": {"450 nm": 72, "550 nm": 70, "633 nm": 69, "650 nm": 69}, "permittivity_at_633_nm": {"ε1": -16, "ε2": 15}, "interband_ε2": {"0.5 eV": 121, "0.75 eV": 48, "1 eV": 34, "1.25 eV": 28, "1.5 eV": 21, "2 eV": 15, "3 eV": 11, "5 eV": 3.2}, "plasmonic_quality_−ε1/ε2_at_633_nm": 1.0, "colour_CIELAB": {"L*": 87, "a*": 0, "b*": -1, "C*": 1}, "sunlight_absorbed_by_an_opaque_piece_percent": 22, "daylight_through_a_10_nm_film_percent": 22, "width_of_hyperbolic_range_eV": 0.0, "absorption_of_a_small_sphere_in_water_um2_per_um3": {"400 to 700 nm": 11, "700 to 1350 nm": 3.6}, "mean_interband_ε2_from_800_to_2500_nm": 42}, "ground_state": {"method": "r²SCAN", "program": "dft", "energy_above_hull_meV_per_atom": 116, "magnetic_order": "none"}, "notes_on_the_results": {"notes": ["The free electrons' plasma energy is 7.19 eV (7.8 at 61° from a, 7.6 at 29° from c and 6.0 at 34° from a). The plasmon is given for light polarised in the direction in which the crystal conducts best. With the transitions between bands, the lowest plasmon lies at 13.01 eV, where that polarisation's ε₁ rises through zero and ε₂, with the free electrons' part, is 0.11.", "Up to 8 eV, the mean ε₂ of the transitions between bands has a local peak of 19 at 2.4 eV. For light polarised in the direction in which the crystal conducts best, the ε₂ of the transitions between bands is already over 1 at 0.3 eV, the lowest energy that is looked at, so no onset is given. A clear window, in which it stays under 1 just above the plasmon, is looked for only where the plasmon lies under 5 eV.", "At 633 nm, by axis, ε is −27 + 16i at 27° from c, −26 + 16i at 64° from b and 5.6 + 13i at 36° from a. Depending on the polarisation, the reflectance runs from 42 to 83%, a contrast of 41 points.", "Between 0.5 and 5 eV, a small sphere of it in water absorbs with its most prominent peak at 1.74 eV, where its cross-section for each volume is 8.1 μm² per μm³ and ε is −2.0 + 9.6i for the polarisation that absorbs most. By 5 eV that cross-section has risen further, to 75. The sphere's plasmon needs ε₁ near −3.5 and a small ε₂.", "From 1.80 eV to 2.42 eV, ε₁ is negative for one polarisation and positive for another. But to count as hyperbolic it has to be larger in size than ε₂ in both, and no such range is 0.05 eV wide. Within that stretch it comes nearest at 2.00 eV, where ε is −25 + 16i at 28° from c and 6.4 + 15i at 36° from a.", "The remaining notes are on the crystal's structure and ground state.", "The crystal's relaxation moved far from the starting structure."]}, "run_times": {"this_property": ["r²SCAN single point with independent-particle optics (9 atoms, 320 k-points, 160-point k-mesh for the optics, 114 bands, k·p interpolation between the k-points): 77 s on 16 vCPUs (Intel Xeon)."]}}